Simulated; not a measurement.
{"formula": "La2SiAs", "space_group": "Cmcm", "property": "plasma frequency and Fermi velocity", "method": {"name": "r²SCAN+rVV10", "program": "The DFT code and BoltzTraP2 26.3.1", "known_error": "In our tests on 28 metals, its plasma frequencies missed the measured ones by 13% in the median and were mostly too high, most of all in the magnets Fe and FeSn, at 1.7 and 2.6 times the measured."}, "notes": ["BoltzTraP2 interpolated the bands from 422 irreducible k-points. The sums over the Fermi surface are at 300 K, without spin–orbit coupling. The plasma frequency is Drude's, unscreened. All electrons are taken to have one mean free path λ, which isn't calculated. Correlations that make electrons heavier are left out."], "structure": {"cell": {"a": 4.48, "b": 24.24, "c": 4.138}, "sites": [["La", "4c", 0, 0.0656, 0.25], ["La", "4c", 0, 0.3125, 0.25], ["Si", "4c", 0, 0.4684, 0.25], ["As", "4c", 0, 0.1877, 0.25]], "relaxed_in": "r²SCAN+rVV10", "starting_structure": "a calculated one from the Alexandria database"}, "values": {"plasma_frequency_eV": 2.33, "rms_fermi_velocity_1e5_m_per_s": 3.59, "resistivity_times_mean_free_path_1e-16_ohm_m2": 33.8, "lowest_plasma_frequency_eV": 1.71, "highest_plasma_frequency_eV": 2.98, "resistivity_times_mean_free_path_along_best_axis_1e-16_ohm_m2": 21.0, "resistivity_times_mean_free_path_along_worst_axis_1e-16_ohm_m2": 62.3}, "ground_state": {"method": "r²SCAN+rVV10", "program": "dft", "energy_above_hull_meV_per_atom": 37, "magnetic_order": "none"}, "notes_on_the_results": {"notes": ["The plasma frequency is 2.98 eV along c, 2.13 along a and 1.71 along b, with a root mean square of 2.33. On their own k-mesh, these sums have 0.45 states per eV and atom at the Fermi level.", "The resistivity times λ is 21.0 × 10⁻¹⁶ Ω m² along c, 39.9 along a and 62.3 along b, with a harmonic mean of 33.8."]}, "run_times": {"this_property": ["r²SCAN+rVV10 single point with band energies, 5 runs (8 atoms, 200 k-points): from 9 s (bands at 80 k-points) to 16 s (bands at 320 k-points) on 16 vCPUs (AMD EPYC), summing to 65 s.", "BoltzTraP2, band interpolation and Boltzmann transport, 3 runs (8 atoms, 5 bands): from 2 s (80 irreducible k-points) to 3 s (422 irreducible k-points) on 4 vCPUs (AMD EPYC), summing to 7 s.", "Together these used 18 vCPU-minutes."]}}